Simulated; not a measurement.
{"material": "amorphous SiO₂/largely crystalline HfO₂ with an oxide layer of 75% Ti and 25% In", "family": "dipole layers between amorphous silica and largely crystalline hafnia", "design": {"dopant": "In", "codopant": "Ti", "share": 75}, "added_cations_1e14_per_cm2": {"In": 1.81, "Ti": 5.44}, "method": "Learned potentials made this structure. NEP89 quenched the two films, and PET-MAD relaxed them, and then, with every mass set to 25 u, melted the middle of the stack at 5000 K, held it at 3200 K for 4.5 ps, cooled it to 1400 K in 9 ps and then to 100 K, and relaxed it. r²SCAN at 500 eV (PAW, Γ point, dipole correction) then relaxed it for up to 12 steps, towards 0.12 eV/Å. Atoms tagged 0 stayed where the potentials put them, and those tagged 2 moved as one body. The undoped stacks' and crystalline oxides' values were calculated beforehand in the DFT code, with the same PAW files. A threshold shift is the vacuum step of a blank, which is the same stack with a layer of HfO₂, less this stack's.", "check_against_measurements": "This method missed its check: for six elements, differences between mean shifts were 0.32 V off, where 0.25 was allowed and predicting no change gives 0.44. That supports a large change's direction, and not its size. The other quantities are unchecked. No measured shift was compared for In. Measured with Ti alone, in other stacks: about +0.25 V for 1 nm of its oxide (Maeng et al., Applied Physics Letters 96, 082905, 2010).", "limits": "There is no silicon channel, gate metal or fixed charge, and the layer was put at the interface by hand. The potentials have no explicit long-range electrostatics. PET-MAD's energies favour large dipoles more than r²SCAN's do, so it probably exaggerates differences between layers. The slab's free faces can set its gap. The melt's height is fixed by an assumed volume for each oxide, which the added thickness mostly repeats.", "note": "This is one small glass. Its step scatters from glass to glass by 0.6 to 1.2 V, depending on the layer, so only the mean of many is a prediction. A state's shares are as the DFT code divides it among the atoms, and another division would give other shares.", "zero_of_the_shifts": "The blank only adds HfO₂ to HfO₂, which should shift nothing, yet its vacuum step lies 0.26 ± 0.05 V from that of the stack with no layer, for an unknown cause. So the zero of these shifts is unsure by about that much, and those from the blank were mostly more negative than the measured ones. This layer's mean shift is negative from the blank and positive from the stack with no layer, so the calculation doesn't show which way it moves a threshold.", "threshold_shift_of_all_cells_V": {"mean": -0.133, "standard_error": 0.06, "cells": 127, "mean_from_the_stack_with_no_layer": 0.128}, "r2SCAN": {"vacuum_step_hafnia_less_silica_eV": -1.292, "slab_gap_eV": 3.388, "highest_filled_state_shares": {"O": 0.94, "Si": 0.0, "Hf": 0.04, "Ti": 0.01, "In": 0.0}, "lowest_empty_state_shares": {"O": 0.25, "Si": 0.01, "Hf": 0.03, "Ti": 0.64, "In": 0.07}, "threshold_shift_V": 0.016, "largest_force_left_eV_per_angstrom": 0.556, "dopants": {"In": {"effective_coordination_number": 6.0, "oxygen_bond_angstrom": 2.21, "share_of_its_oxygens_on_Si": 0.08, "share_of_its_oxygens_on_Hf": 0.75}, "Ti": {"effective_coordination_number": 4.25, "oxygen_bond_angstrom": 1.856, "share_of_its_oxygens_on_Si": 0.33, "share_of_its_oxygens_on_Hf": 0.54}}, "Si_O_Si_bridges": 43, "oxygens_on_one_Si": 10, "O_O_bonds": 0}, "structure_from_the_learned_potentials": {"cell_angstrom": [10.5, 10.5, 29.0], "elements": "O O O O O O Si O Si Si Si O O O O O Si Si Si O O O O O O Si Si Si O O O Si O O O O Si O O O O Si O O O O Si Si O O Si Si O O Si O O O O O Si Si Si Si O O O Si O O O Si O O Hf O O Hf Hf Hf O O O Hf O O O O Hf O O O Hf O O Hf O O O O Hf O Hf O O Hf O O O O O O Hf Hf Hf O Hf Hf O O O Hf Hf O Hf O O O Hf O Hf O O O O O O O O Hf Hf O O Hf O Ti In O O O Ti In Ti O Ti Ti O O O O O O O Ti O O O", "tags": "01000110010010111010110110011101111010000110111101110000110000011010101022221112112112212212212122211122122221112211111112221112121121212122221111111111111111111111111", "positions_angstrom": [[2.609, 7.785, 8.246], [10.022, 5.08, 12.555], [5.663, 5.964, 8.463], [4.306, 8.141, 6.298], [8.296, 1.01, 6.135], [6.021, 7.842, 11.61], [9.677, 0.807, 12.278], [8.242, 5.737, 7.458], [5.286, 4.387, 8.397], [0.008, 3.681, 11.962], [10.488, 8.053, 6.412], [6.395, 3.799, 7.388], [4.032, 3.337, 11.77], [2.153, 3.563, 5.678], [5.533, 3.678, 9.768], [1.278, 9.713, 9.409], [2.766, 4.278, 11.404], [8.825, 5.439, 5.972], [1.285, 8.131, 9.117], [3.838, 4.085, 7.735], [4.559, 1.282, 9.987], [7.066, 5.871, 16.359], [0.274, 1.742, 5.968], [9.787, 2.399, 12.61], [5.539, 10.43, 12.744], [6.728, 1.001, 6.465], [0.624, 3.317, 6.212], [2.866, 7.856, 14.765], [7.668, 6.809, 9.809], [9.928, 0.568, 10.71], [6.477, 1.127, 8.093], [5.63, 0.322, 9.203], [3.136, 5.826, 11.659], [6.676, 10.388, 10.375], [6.372, 2.165, 11.72], [6.797, 8.0, 7.482], [1.023, 3.356, 9.278], [1.538, 8.068, 5.894], [9.853, 0.628, 8.162], [2.889, 5.972, 6.223], [6.051, 10.086, 6.041], [2.375, 7.258, 11.84], [1.38, 1.781, 9.362], [4.785, 4.361, 5.318], [2.161, 9.241, 15.138], [2.309, 4.166, 9.85], [5.086, 2.582, 10.817], [0.362, 0.526, 9.414], [9.567, 6.902, 5.674], [10.321, 3.668, 10.337], [6.734, 0.572, 11.866], [7.069, 6.64, 11.316], [9.976, 4.324, 5.642], [4.895, 9.647, 8.363], [7.15, 6.618, 8.275], [6.222, 2.207, 5.481], [1.59, 3.669, 12.322], [1.293, 7.387, 10.594], [7.487, 4.775, 5.209], [0.604, 3.731, 7.767], [3.409, 4.463, 6.201], [5.507, 8.925, 7.044], [6.265, 3.812, 5.767], [8.884, 5.802, 13.423], [3.353, 8.55, 11.68], [0.049, 7.833, 8.064], [0.206, 10.433, 13.132], [2.859, 7.511, 6.663], [8.236, 6.89, 12.43], [9.984, 9.557, 6.063], [8.147, 0.366, 12.58], [9.77, 0.587, 6.556], [8.724, 3.646, 21.777], [1.731, 8.897, 21.784], [6.975, 10.311, 22.262], [3.475, 1.251, 23.791], [10.406, 4.786, 20.129], [3.568, 0.798, 18.228], [1.685, 3.62, 19.664], [5.226, 2.398, 23.365], [8.689, 10.059, 18.213], [3.669, 1.601, 16.416], [3.48, 8.942, 23.742], [10.425, 0.84, 18.527], [6.983, 10.062, 20.135], [1.728, 6.175, 21.974], [6.977, 6.502, 23.786], [8.796, 4.835, 18.074], [6.976, 5.06, 22.261], [1.727, 3.647, 21.78], [5.388, 7.278, 17.642], [5.23, 3.644, 21.778], [3.476, 10.31, 22.266], [7.116, 8.378, 15.487], [8.726, 8.895, 21.78], [8.456, 4.37, 15.997], [10.478, 6.501, 23.789], [5.225, 0.923, 21.977], [6.977, 1.252, 23.787], [6.828, 7.553, 19.848], [3.458, 5.948, 17.784], [3.516, 4.764, 20.09], [8.726, 2.398, 23.362], [3.478, 3.693, 23.736], [1.733, 10.329, 18.154], [1.729, 7.646, 23.366], [1.727, 0.925, 21.976], [10.476, 1.253, 23.789], [3.478, 6.5, 23.787], [10.448, 3.916, 15.932], [0.352, 7.095, 16.977], [1.276, 1.682, 15.162], [10.477, 10.312, 22.265], [3.477, 5.06, 22.26], [8.683, 8.675, 19.673], [5.29, 10.092, 18.129], [5.178, 3.442, 19.693], [4.941, 3.13, 16.282], [6.952, 4.794, 20.043], [7.885, 4.541, 13.906], [9.302, 6.355, 14.859], [5.227, 7.647, 23.362], [1.727, 2.398, 23.364], [10.476, 8.943, 23.74], [6.953, 6.082, 18.421], [3.577, 10.018, 20.114], [7.017, 2.282, 20.018], [8.726, 0.922, 21.974], [5.104, 8.666, 19.54], [5.225, 8.895, 21.778], [7.052, 0.874, 18.584], [10.383, 10.07, 20.131], [5.227, 6.172, 21.972], [0.015, 2.255, 19.986], [6.974, 8.944, 23.737], [1.305, 2.44, 17.889], [6.977, 3.695, 23.738], [5.571, 5.988, 14.279], [10.474, 3.694, 23.736], [10.476, 5.062, 22.262], [8.727, 7.647, 23.365], [8.728, 6.174, 21.974], [0.018, 7.533, 19.681], [8.787, 3.423, 19.682], [8.566, 7.344, 18.076], [10.386, 6.202, 18.383], [1.738, 8.787, 19.653], [5.435, 2.102, 18.116], [6.371, 5.23, 11.671], [5.164, 4.698, 17.998], [4.896, 8.768, 12.597], [9.146, 8.084, 16.09], [5.857, 7.227, 15.715], [3.229, 6.921, 16.034], [0.842, 10.465, 14.854], [6.024, 4.55, 13.405], [1.614, 5.238, 18.336], [4.439, 8.257, 14.322], [3.366, 7.532, 19.142], [10.0, 9.955, 15.882], [3.141, 4.218, 16.414], [5.15, 3.276, 14.3], [2.032, 7.254, 13.457], [1.544, 3.141, 16.206], [8.756, 2.039, 18.144], [3.376, 2.297, 19.586], [7.044, 3.09, 16.228]]}, "structure_after_r2SCAN": {"cell_angstrom": [10.5, 10.5, 29.0], "elements": "O O O O O O Si O Si Si Si O O O O O Si Si Si O O O O O O Si Si Si O O O Si O O O O Si O O O O Si O O O O Si Si O O Si Si O O Si O O O O O Si Si Si Si O O O Si O O O Si O O Hf O O Hf Hf Hf O O O Hf O O O O Hf O O O Hf O O Hf O O O O Hf O Hf O O Hf O O O O O O Hf Hf Hf O Hf Hf O O O Hf Hf O Hf O O O Hf O Hf O O O O O O O O Hf Hf O O Hf O Ti In O O O Ti In Ti O Ti Ti O O O O O O O Ti O O O", "tags": "01000110010010111010110110011101111010000110111101110000110000011010101022221112112112212212212122211122122221112211111112221112121121212122221111111111111111111111111", "positions_angstrom": [[2.609, 7.785, 8.246], [9.77, 5.0, 12.834], [5.663, 5.964, 8.463], [4.306, 8.141, 6.298], [8.296, 1.01, 6.135], [5.998, 7.981, 11.426], [9.441, 0.769, 12.23], [8.242, 5.737, 7.458], [5.286, 4.387, 8.397], [-0.231, 3.741, 11.987], [10.488, 8.053, 6.412], [6.395, 3.799, 7.388], [3.8, 3.321, 11.67], [2.153, 3.563, 5.678], [5.507, 3.675, 9.788], [1.288, 9.774, 9.371], [2.557, 4.306, 11.427], [8.825, 5.439, 5.972], [1.283, 8.18, 9.093], [3.838, 4.085, 7.735], [4.432, 1.326, 9.862], [6.29, 5.874, 16.13], [0.274, 1.742, 5.968], [9.573, 2.369, 12.446], [5.41, 10.218, 12.861], [6.728, 1.001, 6.465], [0.624, 3.317, 6.212], [2.34, 8.02, 14.775], [7.716, 6.82, 9.774], [9.789, 0.368, 10.718], [6.477, 1.127, 8.093], [5.562, 0.36, 9.182], [2.935, 5.825, 11.83], [6.525, 10.431, 10.407], [6.039, 2.068, 11.828], [6.797, 8.0, 7.482], [0.836, 3.456, 9.337], [1.538, 8.068, 5.894], [9.853, 0.628, 8.162], [2.889, 5.972, 6.223], [6.051, 10.086, 6.041], [2.226, 7.304, 11.864], [1.149, 1.882, 9.579], [4.785, 4.361, 5.318], [1.6, 9.37, 15.221], [2.119, 4.297, 9.866], [4.911, 2.584, 10.785], [0.28, 0.525, 9.468], [9.567, 6.902, 5.674], [10.117, 3.883, 10.353], [6.477, 0.497, 11.932], [7.038, 6.768, 11.241], [9.976, 4.324, 5.642], [4.895, 9.647, 8.363], [7.15, 6.618, 8.275], [6.222, 2.207, 5.481], [1.359, 3.695, 12.312], [1.244, 7.445, 10.562], [7.487, 4.775, 5.209], [0.604, 3.731, 7.767], [3.409, 4.463, 6.201], [5.507, 8.925, 7.044], [6.265, 3.812, 5.767], [8.702, 5.985, 13.545], [3.371, 8.441, 11.772], [0.049, 7.833, 8.064], [-0.133, 10.388, 13.212], [2.859, 7.511, 6.663], [8.198, 6.954, 12.358], [9.984, 9.557, 6.063], [7.925, 0.375, 12.594], [9.77, 0.587, 6.556], [7.868, 3.618, 21.545], [0.876, 8.869, 21.552], [6.119, 10.282, 22.03], [2.619, 1.223, 23.559], [9.574, 4.76, 19.901], [2.782, 0.81, 17.977], [0.838, 3.545, 19.415], [4.37, 2.37, 23.133], [7.835, 9.949, 17.932], [3.01, 1.576, 16.122], [2.624, 8.914, 23.51], [9.599, 0.746, 18.174], [6.151, 10.042, 19.889], [0.872, 6.147, 21.742], [6.122, 6.473, 23.554], [7.901, 4.768, 17.95], [6.12, 5.032, 22.029], [0.871, 3.619, 21.548], [4.688, 7.388, 17.477], [4.374, 3.616, 21.546], [2.62, 10.282, 22.034], [6.671, 8.614, 15.64], [7.87, 8.867, 21.548], [7.602, 4.242, 15.964], [9.622, 6.473, 23.557], [4.369, 0.895, 21.745], [6.121, 1.224, 23.555], [6.024, 7.517, 19.672], [2.587, 5.927, 17.632], [2.662, 4.754, 19.824], [7.87, 2.37, 23.13], [2.622, 3.665, 23.504], [0.977, 10.36, 17.974], [0.873, 7.618, 23.134], [0.871, 0.897, 21.744], [9.62, 1.225, 23.557], [2.622, 6.471, 23.555], [9.575, 3.992, 15.755], [-0.149, 7.632, 17.462], [0.715, 1.994, 14.794], [9.621, 10.284, 22.033], [2.621, 5.032, 22.029], [7.816, 8.641, 19.5], [4.478, 10.11, 17.896], [4.34, 3.451, 19.472], [4.162, 3.181, 16.047], [6.064, 4.767, 19.845], [7.467, 4.886, 13.955], [9.045, 6.763, 14.888], [4.372, 7.619, 23.13], [0.871, 2.37, 23.132], [9.62, 8.915, 23.508], [6.13, 6.063, 18.252], [2.766, 10.004, 19.872], [6.201, 2.233, 19.785], [7.871, 0.894, 21.742], [4.288, 8.68, 19.329], [4.369, 8.867, 21.546], [6.211, 0.861, 18.322], [9.536, 10.007, 19.828], [4.372, 6.144, 21.74], [-0.804, 2.218, 19.689], [6.118, 8.916, 23.505], [0.509, 2.392, 17.597], [6.121, 3.666, 23.507], [5.446, 6.851, 13.754], [9.618, 3.666, 23.504], [9.62, 5.034, 22.03], [7.871, 7.619, 23.134], [7.872, 6.146, 21.743], [-0.943, 7.384, 19.875], [7.961, 3.325, 19.477], [7.86, 7.234, 17.942], [9.552, 6.263, 18.445], [0.854, 8.704, 19.356], [4.618, 2.15, 17.911], [6.212, 5.394, 11.585], [4.37, 4.734, 17.768], [4.882, 8.491, 12.753], [8.724, 8.39, 16.185], [5.365, 7.518, 15.664], [2.39, 6.914, 15.937], [0.422, 10.709, 14.898], [5.675, 5.111, 13.333], [0.716, 5.169, 18.072], [3.925, 8.445, 14.558], [2.572, 7.504, 18.975], [9.54, 10.382, 16.036], [2.346, 4.229, 16.255], [4.52, 4.102, 14.234], [1.647, 7.465, 13.38], [0.714, 3.304, 16.027], [7.925, 1.994, 17.876], [2.536, 2.288, 19.347], [6.218, 2.924, 15.964]]}, "run_times": ["melt and quench of 2 cells with the learned potential PET-MAD, 64 runs (167 atoms): 2,274 to 6,223 s each on 4 vCPUs (AMD EPYC, Intel Xeon).", "r²SCAN relaxation, 128 runs (167 atoms): 106 to 886 s each on 16 vCPUs (AMD EPYC, Intel Xeon).", "HSE06 single point, 4 runs (167 atoms): 436 to 831 s each on 16 vCPUs (AMD EPYC, Intel Xeon)."]}